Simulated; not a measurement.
{"formula": "ScPd5Se", "space_group": "P4/mmm", "property": "optical response and colour of a metal", "method": {"name": "r²SCAN", "program": "dft", "known_error": "In our tests on 21 metals, its reflectance near 633 nm missed the measured one by 4 percentage points in the median, but by 19 to 28 in copper, TiN and AuAl₂, and in an earlier test by 38 in VN."}, "notes": ["The spectrum is that of independent particles, without local fields or spin–orbit coupling. The free electrons' damping isn't calculated, but taken as 0.1 eV. The transitions between bands are smeared by 0.1 eV, and their lifetimes, which would smooth peaks and dips, are left out.", "A reflectance is a flat surface's at normal incidence, and the colour is that of its mirror reflection in daylight. They and ε are means over polarisations. The film is free-standing and has that mean ε, and the sunlight is AM1.5G. The sphere is far smaller than the wavelength, and a value for a range is a mean over photon energy.", "The lowest plasmon is taken as the first energy at which ε₁ rises through zero with an ε₂ under 2, or under 5 if that zero is sharp."], "structure": {"cell": {"a": 4.028, "c": 7.091}, "sites": [["Sc", "1a", 0, 0, 0], ["Pd", "1c", 0.5, 0.5, 0], ["Pd", "4i", 0, 0.5, 0.2745], ["Se", "1d", 0.5, 0.5, 0.5]], "relaxed_in": "r²SCAN", "starting_structure": "a calculated one from the Open Quantum Materials Database"}, "values": {"unscreened_plasma_energy_of_free_electrons_eV": 2.96, "least_unscreened_plasma_energy_over_polarisations_eV": 2.82, "polarisation_of_plasmon_and_onset": "along c", "lowest_plasmon_eV": null, "interband_onset_eV": null, "reflectance_percent": {"450 nm": 52, "550 nm": 55, "633 nm": 58, "650 nm": 58}, "permittivity_at_633_nm": {"ε1": -1.5, "ε2": 24}, "interband_ε2": {"0.5 eV": 37, "0.75 eV": 17, "1 eV": 20, "1.25 eV": 38, "1.5 eV": 44, "2 eV": 23, "3 eV": 14, "5 eV": 8.1}, "plasmonic_quality_−ε1/ε2_at_633_nm": 0.06, "colour_CIELAB": {"L*": 79, "a*": 4, "b*": 4, "C*": 5}, "sunlight_absorbed_by_an_opaque_piece_percent": 44, "daylight_through_a_10_nm_film_percent": 23, "width_of_hyperbolic_range_eV": 0.0, "absorption_of_a_small_sphere_in_water_um2_per_um3": {"400 to 700 nm": 15, "700 to 1350 nm": 3.2}, "mean_interband_ε2_from_800_to_2500_nm": 29}, "ground_state": {"method": "r²SCAN", "program": "dft", "energy_above_hull_meV_per_atom": 30, "magnetic_order": "none"}, "notes_on_the_results": {"notes": ["The free electrons' plasma energy is 2.96 eV (2.8 across c and 3.2 along c). The plasmon is given for light polarised along c, where the crystal conducts best. That polarisation's ε₁ first rises through zero at 0.76 eV, but with an ε₂ of 18 that is too damped to count as a plasmon. That polarisation has no plasmon up to 24 eV.", "Up to 8 eV, the mean ε₂ of the transitions between bands has a local peak of 49 at 1.4 eV. For light polarised along c, the ε₂ of the transitions between bands is already over 1 at 0.3 eV, the lowest energy that is looked at, so no onset is given.", "At 633 nm, by axis, ε is −3.8 + 25i across c and 3.1 + 22i along c. Depending on the polarisation, it reflects 60% across c and 53% along c, a contrast of 7 points.", "The absorption of a small sphere of it in water has no strong, clear peak between 0.5 and 5 eV, but rises to 67 μm² per μm³ by 5 eV. The sphere's plasmon needs ε₁ near −3.5 and a small ε₂.", "From 2.58 eV to 3.21 eV, ε₁ is negative for one polarisation and positive for another, and that is the widest of several such stretches. But to count as hyperbolic it has to be larger in size than ε₂ in both, and no such range is 0.05 eV wide. Within that stretch it comes nearest at 3.04 eV, where ε is 1.5 + 14i across c and −5.3 + 14i along c."]}, "run_times": {"this_property": ["r²SCAN single point with independent-particle optics (7 atoms, 486 k-points, 65 empty bands): 25 min on 4 vCPUs (AMD EPYC)."]}}